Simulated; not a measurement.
{"material": "amorphous Ge₃₁Sb₁₈Te₃₄Se₁₇", "family": "selector and phase-change alloys", "design": {"base": "Te", "second": "Sb", "second_percent": 18, "third": "Se", "third_percent": 17, "fourth": "Ge", "fourth_percent": 31}, "nominal_atomic_percent": {"Ge": 31.0, "Sb": 18.0, "Se": 17.0, "Te": 34.0}, "method": "One cell of this glass, which learned potentials quenched from the melt and DFT then relaxed. One cell's values scatter about the glass's. The melts were cooled under a load, which was chosen to bring six trial glasses near their measured densities. So fast a quench leaves more disorder than a real glass has, and the composition may really crystallise or unmix. The cells were relaxed in r²SCAN+rVV10 at one k-point, without spin, first by VASP and then more tightly by our DFT code, which moved this cell's atoms by up to 0.07 Å. The density, the neighbours, the spectrum and HSE06's levels are our DFT code's, of the cells as it left them. The moduli, the formation energy and any dielectric constant are VASP's, of the cells as VASP had left them. A cell counts as relaxed if no force is over 0.15 eV/Å. A learned potential proposes how the ions follow a strain or a field, and directions in which it slides are pinned. That can leave one cell's modulus a fifth too high. The moduli are Voigt's averages, an upper bound. Neighbours are counted within 0.4 Å of the sum of their covalent radii but not across four-membered rings, and their means are over the atoms. The mean bond length averages each kind of bond's median. The formation energy is from the elements' crystals and molecules, whose runs had their own cutoff and k-meshes, with no correction. The electrons' responses are plain r²SCAN's. The spectrum is our DFT code's, of independent electrons on a 2×2×2 mesh, with the empty bands raised by HSE06's shift. Tauc's line is fitted where α is 100,000 to 400,000 per cm. The index is at 1550 nm, from that spectrum alone. The index leaves out the defects' absorption, below the Tauc gap or under 0.25 eV in r²SCAN. A nearly gapless cell's index can be a fifth from the others'. In plain r²SCAN this cell's gap is 0.35 eV at Γ, but 0.14 eV on the spectrum's mesh, so a gap at Γ overstates its band gap.", "check_against_measurements": {"summary": "Against measurements on chalcogenide films and glasses, this method's mean error, and its root-mean-square error in a change, were: density 3% low and 4% (32 cases, and 1 with no value); Young's modulus 14% low and 20% (32 cases); index 7% high and 11% (18 cases); dielectric constant κ 4% high and 24% (8 cases, and 2 with no value); Tauc gap 22% low and 29% (27 cases). Over amorphous materials of all sorts, they were 1% high and 2% for 50 bond lengths, and 1% high and 13% for 53 coordination numbers. Between like materials the Tauc gap did no better than predicting no change. There were too few cases to judge dielectric constant κ. No formation energy or thermal conductivity was compared. The check didn't have our DFT code's relaxation, spectra and levels, so the errors with those are untested.", "properties": {"density": {"bar": "met", "least_change_taken_as_resolved": "10%"}, "Young's modulus": {"bar": "missed, with an error in a change of 20%, against a bar of 13% and 44% for predicting no change", "least_change_taken_as_resolved": "22%"}, "refractive index": {"bar": "missed, with an error in a change of 11%, against a bar of 3.5% and 22% for predicting no change", "least_change_taken_as_resolved": "13%"}, "mean bond length": {"bar": "missed, with an error in a change of 2.7% among films, against a bar of 2% and 22% for predicting no change", "least_change_taken_as_resolved": "4%"}, "mean coordination number": {"bar": "missed, with an error in a change of 13% (15% among films), against a bar of 10% and 69% for predicting no change", "least_change_taken_as_resolved": "17%"}}, "failed": {"Tauc gap, between like materials": "an error in a change of 29%, against a bar of 9% and 24% for predicting no change"}}, "atoms_in_the_cell": {"Ge": 31, "Sb": 18, "Se": 17, "Te": 34}, "density_g_per_cm3": 5.514, "youngs_modulus_gpa": null, "mean_coordination": 2.86, "mean_bond_length_angstrom": 2.696, "formation_energy_ev_per_atom": -0.015, "refractive_index": 4.574, "tauc_gap_ev": 0.495, "bulk_modulus_gpa": null, "shear_modulus_gpa": null, "hse06_gap_between_levels_at_gamma_ev": 0.485, "failures": ["It gave no response to a field. As VASP had left it, its gap in r²SCAN is under 0.25 eV, which is too narrow for a finite field."], "structure_from_the_learned_potential": {"cubic_cell_side_angstrom": 14.448, "positions_angstrom": {"Ge": [[6.072, 1.621, 4.58], [10.86, 6.839, 10.499], [8.967, 0.175, 6.901], [6.337, 5.709, 13.559], [10.56, 8.762, 2.119], [7.128, 8.791, 13.888], [10.039, 12.82, 1.863], [12.458, 2.293, 11.043], [8.793, 4.955, 13.258], [8.936, 4.331, 2.496], [4.413, 5.703, 6.058], [2.449, 11.028, 4.08], [6.197, 11.636, 8.208], [1.437, 2.33, 12.657], [5.658, 2.707, 8.47], [13.056, 6.35, 9.33], [10.067, 7.451, 4.258], [12.855, 3.901, 1.725], [14.364, 13.542, 12.302], [0.706, 7.339, 5.715], [3.514, 9.315, 1.02], [8.952, 1.476, 11.854], [2.786, 13.272, 0.342], [12.784, 0.451, 3.932], [13.636, 7.062, 3.8], [3.752, 5.664, 13.354], [2.601, 8.663, 4.754], [12.005, 12.905, 12.239], [10.767, 7.912, 12.832], [0.848, 0.188, 4.404], [9.795, 2.156, 3.683]], "Sb": [[0.243, 6.247, 11.511], [10.149, 11.881, 5.831], [13.165, 9.031, 13.236], [2.101, 4.954, 2.862], [2.404, 7.999, 13.413], [6.151, 2.883, 0.313], [4.501, 11.284, 11.266], [11.05, 8.966, 6.258], [13.617, 8.463, 7.621], [3.096, 0.614, 7.057], [10.486, 12.469, 9.959], [6.055, 9.476, 4.701], [13.951, 3.608, 6.007], [8.437, 5.49, 7.668], [6.002, 0.041, 0.873], [4.003, 8.403, 11.002], [5.608, 14.414, 11.199], [0.584, 10.779, 9.671]], "Se": [[7.502, 10.269, 6.734], [3.946, 7.793, 2.902], [11.479, 1.724, 5.521], [1.575, 8.39, 9.718], [6.672, 7.524, 11.907], [11.739, 12.7, 3.762], [0.353, 3.001, 2.987], [4.249, 8.494, 6.462], [8.897, 2.957, 0.229], [11.763, 1.536, 2.018], [3.392, 1.936, 9.226], [0.436, 1.182, 6.719], [6.81, 7.1, 1.083], [10.553, 6.136, 14.392], [4.119, 0.517, 13.297], [1.741, 10.766, 1.8], [9.247, 9.743, 13.435]], "Te": [[8.285, 14.417, 3.241], [12.288, 12.459, 7.756], [9.317, 8.101, 8.771], [4.85, 11.998, 4.271], [8.118, 2.673, 6.135], [12.167, 11.423, 14.421], [9.715, 4.454, 10.814], [6.344, 2.742, 11.123], [0.312, 0.809, 10.402], [3.025, 3.684, 0.482], [0.707, 12.165, 5.587], [13.646, 3.891, 13.035], [7.769, 6.485, 5.08], [7.896, 13.61, 12.709], [11.378, 0.786, 13.159], [12.755, 9.511, 3.692], [2.734, 4.831, 11.043], [0.473, 0.285, 0.118], [5.576, 10.811, 0.154], [6.291, 3.86, 2.958], [10.069, 0.786, 9.396], [3.617, 0.399, 2.439], [5.665, 5.578, 8.515], [3.846, 2.861, 5.493], [8.833, 10.64, 3.001], [11.711, 5.338, 4.288], [1.808, 5.394, 7.087], [6.424, 14.188, 7.655], [0.264, 6.662, 1.473], [1.495, 11.45, 12.316], [12.503, 9.798, 10.605], [3.599, 11.682, 8.54], [12.373, 4.006, 8.379], [7.191, 10.772, 10.397]]}}, "structure_relaxed_by_dft": {"cubic_cell_side_angstrom": 14.5, "positions_angstrom": {"Ge": [[6.098, 1.541, 4.605], [10.865, 6.886, 10.516], [8.685, 0.012, 7.064], [6.276, 5.51, 13.498], [10.738, 8.772, 2.004], [7.131, 8.59, 13.855], [10.249, 13.028, 1.827], [12.37, 2.342, 11.032], [8.853, 5.013, 13.354], [9.02, 4.33, 2.602], [4.375, 5.505, 6.046], [2.643, 11.025, 4.146], [5.702, 11.376, 7.666], [1.383, 2.455, 12.601], [5.768, 2.709, 8.648], [13.096, 6.469, 9.351], [10.212, 7.439, 4.199], [12.916, 3.92, 1.899], [14.326, 13.684, 12.358], [0.873, 7.439, 5.839], [3.603, 9.226, 1.078], [8.875, 1.451, 11.961], [2.63, 13.427, 0.337], [12.877, 0.45, 3.959], [13.918, 7.094, 3.851], [3.679, 5.785, 13.454], [2.841, 8.699, 4.895], [11.959, 13.026, 12.245], [10.825, 7.929, 12.839], [0.881, 0.173, 4.442], [9.818, 2.193, 3.96]], "Sb": [[0.256, 6.386, 11.522], [10.02, 11.803, 5.596], [13.185, 9.159, 13.129], [2.11, 4.93, 2.842], [2.322, 8.159, 13.492], [6.3, 2.728, 0.39], [4.55, 11.418, 11.327], [11.254, 9.052, 6.114], [13.719, 8.613, 7.674], [3.176, 0.661, 7.152], [10.309, 12.454, 10.109], [6.361, 9.417, 4.569], [14.029, 3.449, 6.159], [8.596, 5.499, 7.685], [6.019, 14.395, 0.972], [3.896, 8.556, 11.034], [5.509, 14.477, 11.283], [0.619, 11.218, 9.719]], "Se": [[7.846, 10.329, 6.545], [4.032, 7.726, 2.986], [11.625, 1.658, 5.669], [1.607, 8.796, 9.625], [6.658, 7.405, 11.855], [11.992, 12.728, 3.609], [0.364, 2.985, 3.105], [4.618, 8.577, 6.466], [8.984, 2.984, 0.354], [11.813, 1.617, 2.128], [3.345, 2.239, 9.136], [0.39, 1.015, 6.818], [6.859, 6.922, 1.019], [10.714, 6.154, 14.417], [4.186, 0.524, 13.543], [1.884, 10.714, 1.897], [9.222, 9.648, 13.44]], "Te": [[8.438, 14.434, 3.459], [12.044, 12.389, 7.884], [9.387, 8.134, 8.705], [5.058, 11.963, 4.244], [8.124, 2.543, 6.251], [12.141, 11.514, 14.42], [9.699, 4.516, 10.816], [6.159, 2.825, 11.362], [0.216, 0.904, 10.443], [2.994, 3.682, 0.474], [0.825, 12.17, 5.555], [13.662, 4.07, 12.898], [7.945, 6.424, 5.044], [7.792, 13.61, 12.705], [11.293, 0.843, 13.208], [12.925, 9.504, 3.675], [2.696, 5.018, 11.069], [0.375, 0.486, 0.078], [5.699, 10.634, 0.208], [6.377, 3.809, 3.031], [9.903, 0.734, 9.487], [3.608, 0.31, 2.514], [5.799, 5.512, 8.443], [3.797, 2.84, 5.365], [9.041, 10.737, 2.831], [11.968, 5.407, 4.405], [1.88, 5.438, 7.222], [6.16, 14.113, 7.792], [0.29, 6.621, 1.457], [1.318, 11.538, 12.478], [12.402, 9.907, 10.53], [3.178, 12.34, 8.978], [12.485, 4.074, 8.464], [6.894, 10.638, 9.986]]}}, "structure_as_vasp_had_left_it": {"cubic_cell_side_angstrom": 14.509, "positions_angstrom": {"Ge": [[6.104, 1.535, 4.601], [10.867, 6.898, 10.528], [8.696, 0.018, 7.062], [6.293, 5.543, 13.526], [10.732, 8.765, 2.024], [7.144, 8.625, 13.861], [10.266, 13.048, 1.802], [12.362, 2.34, 11.049], [8.849, 5.007, 13.356], [9.021, 4.352, 2.611], [4.365, 5.487, 6.052], [2.654, 11.032, 4.15], [5.715, 11.374, 7.65], [1.376, 2.444, 12.611], [5.78, 2.689, 8.658], [13.101, 6.468, 9.367], [10.226, 7.458, 4.237], [12.943, 3.952, 1.902], [14.334, 13.672, 12.354], [0.881, 7.456, 5.855], [3.614, 9.229, 1.081], [8.875, 1.441, 11.993], [2.638, 13.4, 0.326], [12.892, 0.463, 3.952], [13.932, 7.112, 3.867], [3.685, 5.778, 13.454], [2.861, 8.709, 4.914], [11.963, 13.021, 12.252], [10.826, 7.943, 12.852], [0.89, 0.185, 4.439], [9.839, 2.205, 3.948]], "Sb": [[0.264, 6.387, 11.544], [10.02, 11.875, 5.585], [13.204, 9.155, 13.142], [2.132, 4.944, 2.858], [2.325, 8.16, 13.502], [6.283, 2.76, 0.384], [4.532, 11.423, 11.312], [11.246, 9.095, 6.148], [13.717, 8.619, 7.685], [3.171, 0.638, 7.158], [10.302, 12.456, 10.115], [6.383, 9.425, 4.564], [14.029, 3.45, 6.169], [8.596, 5.484, 7.698], [6.012, 14.417, 0.951], [3.914, 8.545, 11.038], [5.513, 14.468, 11.278], [0.608, 11.173, 9.683]], "Se": [[7.87, 10.353, 6.54], [4.054, 7.738, 3.002], [11.627, 1.651, 5.672], [1.627, 8.756, 9.64], [6.696, 7.418, 11.865], [12.006, 12.747, 3.597], [0.374, 3.004, 3.122], [4.647, 8.591, 6.48], [8.976, 2.987, 0.352], [11.825, 1.643, 2.126], [3.353, 2.214, 9.149], [0.383, 1.006, 6.827], [6.861, 6.963, 1.026], [10.693, 6.164, 14.43], [4.177, 0.516, 13.532], [1.887, 10.714, 1.903], [9.239, 9.679, 13.461]], "Te": [[8.445, 14.458, 3.446], [12.047, 12.419, 7.887], [9.387, 8.139, 8.711], [5.072, 11.977, 4.241], [8.124, 2.553, 6.251], [12.165, 11.522, 14.438], [9.688, 4.521, 10.817], [6.167, 2.814, 11.38], [0.204, 0.905, 10.447], [3.0, 3.68, 0.48], [0.826, 12.183, 5.548], [13.666, 4.067, 12.924], [7.95, 6.427, 5.051], [7.793, 13.593, 12.712], [11.299, 0.827, 13.235], [12.925, 9.52, 3.688], [2.693, 4.998, 11.069], [0.376, 0.453, 0.077], [5.684, 10.668, 0.17], [6.375, 3.823, 3.038], [9.899, 0.732, 9.504], [3.601, 0.304, 2.503], [5.795, 5.499, 8.456], [3.789, 2.829, 5.364], [9.049, 10.763, 2.831], [11.983, 5.416, 4.419], [1.862, 5.431, 7.231], [6.163, 14.118, 7.774], [0.305, 6.639, 1.47], [1.314, 11.518, 12.457], [12.4, 9.9, 10.54], [3.165, 12.319, 8.938], [12.476, 4.072, 8.475], [6.891, 10.635, 9.984]]}}, "notes_on_the_results": {"why_null": "Values of youngs_modulus_gpa, bulk_modulus_gpa and shear_modulus_gpa that aren't known to be sound are left out."}, "run_times": ["melt and quench on a learned NEP in LAMMPS, and an anneal on PET-MAD-S 1.6, 6 runs (100 atoms): 738 to 1,165 s each on 4 vCPUs (AMD EPYC, Intel Xeon).", "r²SCAN+rVV10 relaxation in our DFT code, 6 runs (100 atoms): 103 to 1,007 s each on 8 vCPUs (AMD EPYC, Intel Xeon).", "r²SCAN optical spectrum and HSE06 levels in our DFT code, 6 runs (100 atoms): 118 to 244 s each on 16 vCPUs (AMD EPYC)."]}